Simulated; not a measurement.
{"formula": "La6Ru2In", "space_group": "C2/m", "property": "optical response and colour of a metal", "method": {"name": "r²SCAN", "program": "dft", "known_error": "In our tests on 21 metals, its reflectance near 633 nm missed the measured one by 4 percentage points in the median, but by 19 to 28 in copper, TiN and AuAl₂, and in an earlier test by 38 in VN."}, "notes": ["The spectrum is that of independent particles, without local fields or spin–orbit coupling. The free electrons' damping isn't calculated, but taken as 0.1 eV. The transitions between bands are smeared by 0.1 eV, and their lifetimes, which would smooth peaks and dips, are left out.", "A reflectance is a flat surface's at normal incidence, and the colour is that of its mirror reflection in daylight. They and ε are means over polarisations. The film is free-standing and has that mean ε, and the sunlight is AM1.5G. The sphere is far smaller than the wavelength, and a value for a range is a mean over photon energy.", "r²SCAN misplaces the f levels of La, so the transitions from or to them are unreliable.", "The lowest plasmon is taken as the first energy at which ε₁ rises through zero with an ε₂ under 2, or under 5 if that zero is sharp. The strongest peak of energy loss can lie far higher. Over 8 eV ε₁ often grazes zero, so the plasmon can be many eV wide, and another zero could have counted. Its energy hasn't been tested against measurement."], "structure": {"cell": {"a": 10.775, "b": 5.264, "c": 9.424, "beta": 97.23}, "sites": [["La", "4i", 0.0728, 0, 0.3534], ["La", "4i", 0.3014, 0, 0.8779], ["La", "4i", 0.384, 0, 0.3385], ["Ru", "4i", 0.2715, 0, 0.6176], ["In", "2a", 0, 0, 0]], "relaxed_in": "r²SCAN", "starting_structure": "a calculated one from the Alexandria database"}, "values": {"unscreened_plasma_energy_of_free_electrons_eV": 2.96, "least_unscreened_plasma_energy_over_polarisations_eV": 2.79, "polarisation_of_plasmon_and_onset": "none, as they are those of the mean ε", "lowest_plasmon_eV": 11.06, "interband_onset_eV": null, "reflectance_percent": {"450 nm": 56, "550 nm": 57, "633 nm": 56, "650 nm": 56}, "permittivity_at_633_nm": {"ε1": -0.41, "ε2": 22}, "interband_ε2": {"0.5 eV": 87, "0.75 eV": 50, "1 eV": 34, "1.25 eV": 27, "1.5 eV": 25, "2 eV": 22, "3 eV": 14, "5 eV": 6.6}, "plasmonic_quality_−ε1/ε2_at_633_nm": 0.02, "colour_CIELAB": {"L*": 80, "a*": -2, "b*": 0, "C*": 2}, "sunlight_absorbed_by_an_opaque_piece_percent": 40, "daylight_through_a_10_nm_film_percent": 20, "width_of_hyperbolic_range_eV": 0.0, "absorption_of_a_small_sphere_in_water_um2_per_um3": {"400 to 700 nm": 14, "700 to 1350 nm": 5.0}, "mean_interband_ε2_from_800_to_2500_nm": 40}, "ground_state": {"method": "r²SCAN", "program": "dft", "energy_above_hull_meV_per_atom": 60, "magnetic_order": "none"}, "notes_on_the_results": {"notes": ["The free electrons' plasma energy is 2.96 eV (3.1 at 36° from a, 3.0 along b and 2.8 at 43° from c). The mean ε₁ first rises through zero at 1.39 eV, but with an ε₂ of 26 that is too damped to count as a plasmon. The lowest zero that is sharp, or has little loss, is the plasmon at 11.06 eV.", "The mean ε₂ of the transitions between bands is already over 1 at 0.3 eV, the lowest energy that is looked at, so no onset is given. A clear window, in which it stays under 1 just above the plasmon, is looked for only where the plasmon lies under 5 eV.", "At 633 nm, by axis, ε is −7.3 + 23i at 31° from c, 2.6 + 21i along b and 3.5 + 23i at 24° from a. Depending on the polarisation, the reflectance runs from 53 to 62%, a contrast of 10 points by the unrounded values.", "The absorption of a small sphere of it in water has no strong, clear peak between 0.5 and 5 eV, but rises to 80 μm² per μm³ by 5 eV. The sphere's plasmon needs ε₁ near −3.5 and a small ε₂.", "From 1.01 eV to 2.44 eV, ε₁ is negative for one polarisation and positive for another, and that is the widest of several such stretches. But to count as hyperbolic it has to be larger in size than ε₂ in both, and no such range is 0.05 eV wide. Within that stretch it comes nearest at 1.32 eV, where ε is −15 + 30i nearly perpendicular to the ab plane and 10 + 22i at 7° from a."]}, "run_times": {"this_property": ["r²SCAN single point with independent-particle optics (9 atoms, 240 k-points, 212 bands, k·p interpolation between the k-points): 3.9 min on 4 vCPUs (AMD EPYC)."]}}